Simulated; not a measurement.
{"formula": "Sr5Bi3O", "space_group": "I4/mcm", "property": "electric field gradients and quadrupole couplings", "method": {"name": "r²SCAN+rVV10", "program": "dft", "known_error": "These runs use the DFT code's usual PAW data, as the ground state did."}, "notes": ["Spin–orbit coupling is left out, which can move the gradients at and beside Bi. In our tests it moved some heavy elements' by next to nothing, and Bi's in Bi₂Se₃ by over half.", "The gradients are those of the magnetic state, whose order, uneven filling of the orbitals or slight distortion can give a site a gradient or an asymmetry that the structure's symmetry forbids. Where it makes a site's atoms differ, the largest is given. An NQR line leaves out the hyperfine field of that order, which would split it.", "The remaining notes are on the crystal's structure and ground state.", "Without spin–orbit coupling, the gap in r²SCAN+rVV10 of a compound of Pb, Bi or Po can be far wider than the real one, as it is in PbTe and Bi₂Te₃.", "r²SCAN+rVV10 can choose the wrong magnetic order, or give one to a crystal that really has none."], "values": {"sites": {"Sr1": {"Vzz_1e21_V_per_m2": 5.88, "asymmetry": 0.02, "isotope": "87Sr", "quadrupole_coupling_size_MHz": 43.4, "highest_NQR_line_MHz": 7.23}, "Sr2": {"Vzz_1e21_V_per_m2": -9.67, "asymmetry": 0.2, "isotope": "87Sr", "quadrupole_coupling_size_MHz": 71.3, "highest_NQR_line_MHz": 11.8}, "Bi1": {"Vzz_1e21_V_per_m2": 1.04, "asymmetry": 0.11, "Vzz_axis": "along c (towards a neighbouring Sr)", "isotope": "209Bi", "quadrupole_coupling_size_MHz": 10.6, "highest_NQR_line_MHz": 1.76}, "Bi2": {"Vzz_1e21_V_per_m2": 57.8, "asymmetry": 0.06, "Vzz_axis": "at right angles to c (towards a neighbouring Bi)", "isotope": "209Bi", "quadrupole_coupling_size_MHz": 590, "highest_NQR_line_MHz": 98.3}, "O": {"Vzz_1e21_V_per_m2": -0.52, "asymmetry": 0.01, "isotope": "17O", "quadrupole_coupling_size_MHz": 0.325, "highest_NQR_line_MHz": 0.097}}}, "structure": {"cell": {"a": 8.822, "c": 15.297}, "sites": [["Sr", "4c", 0, 0, 0], ["Sr", "16l", 0.1475, 0.6475, 0.1532], ["Bi", "4a", 0, 0, 0.25], ["Bi", "8h", 0.3558, 0.8558, 0], ["O", "4b", 0, 0.5, 0.25]], "relaxed_in": "r²SCAN+rVV10", "starting_structure": "a calculated one from the Alexandria database"}, "ground_state": {"method": "r²SCAN+rVV10", "program": "dft", "energy_above_hull_meV_per_atom": 16, "magnetic_order": "antiferromagnetic"}, "notes_on_the_results": {"notes": ["The gradients are for atoms at rest. Vzz is the tensor's principal value of largest size. A coupling is the size of eQVzz/h, for the isotope's tabulated quadrupole moment Q (Stone, IAEA, INDC(NDS)-0833, 2021, and for Bi arXiv:2503.19488). A site's number counts its element's sites in the structure's order.", "The remaining notes are on the crystal's structure and ground state.", "We don't give the band gap with spin–orbit coupling, which is in doubt."]}, "run_times": {"this_property": ["r²SCAN+rVV10 single point with electric field gradients (36 atoms, 72 k-points, spin-polarised): 44 s on 16 vCPUs (Intel Xeon)."]}}